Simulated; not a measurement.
{"formula": "Rb2MgV3F12", "space_group": "C2/m", "property": "band gap", "method": {"name": "HSE06, without phonons or spin–orbit coupling", "program": "dft", "known_error": "In our tests HSE06 and r²SCAN disagreed on which magnets are half-metals, as on Co₂MnSi and Co₂FeSi, and we have no test of one spin's gap against measurement."}, "notes": ["HSE06 exaggerates a metal's splitting of the spins, and can make a half-metal of one that really has no such gap, or no moments.", "The calculation keeps the crystal's symmetry, so it could miss a gap that needs orbitals or charges to order, or atoms to pair.", "The remaining notes are on the crystal's structure and ground state.", "r²SCAN+U can choose the wrong magnetic order, or give one to a crystal that really has none.", "With a U, an order of the d orbitals can distort a crystal far more than it really does."], "caution": "The crystal's structure or ground state is in some doubt; see the notes after the results.", "structure": {"cell": {"a": 12.617, "b": 7.297, "c": 7.313, "beta": 124.45}, "sites": [["Rb", "4i", 0.3711, 0, 0.6368], ["Mg", "2a", 0, 0, 0], ["V", "2c", 0, 0, 0.5], ["V", "4e", 0.25, 0.25, 0], ["F", "4i", 0.064, 0, 0.3176], ["F", "4i", 0.3218, 0, 0.0793], ["F", "8j", 0.1244, 0.1933, 0.6738], ["F", "8j", 0.1255, 0.196, 0.0748]], "relaxed_in": "r²SCAN+U (U = 1 eV on V)", "starting_structure": "a calculated one from the Alexandria database"}, "values": {"band_gap_eV": 0.0, "gap_of_one_spin_eV": 8.0, "sizes_of_the_largest_moments_within_atomic_spheres_μB": {"V": 1.89}}, "ground_state": {"method": "r²SCAN+U", "program": "dft", "energy_above_hull_meV_per_atom": 9, "band_gap_eV": 0.0, "magnetic_order": "ferromagnetic", "kind_of_order_is_decided_in_this_method": false}, "notes_on_the_results": {"notes": ["The bands touch, cross or nearly do, so any gap is under 0.05 eV.", "The band edges aren't followed once the gap has closed, so how far the bands overlap or have crossed is unknown.", "It is a half-metal in HSE06: the minority spin has a gap of 8.00 eV, with the Fermi level about 6.2 eV above the gap's lower edge.", "In r²SCAN+U it is a half-metal too.", "The remaining notes are on the crystal's structure and ground state.", "The crystal's structure is within 0.1 Å of space group R-3m.", "The crystal's relaxation began in space group R-3m with 18 atoms in the primitive cell, and didn't keep that symmetry.", "The magnetic order is undecided, since an order that lay near or below parallel spins in rougher runs has no final run on this structure.", "The ground state's Fermi level lies about 0.2 eV above a gap of about 0.5 eV, with 1 electron between them for every 18 atoms, and about 0.3 eV below a gap of about 1.2 eV, with 2 holes between them for every 18 atoms.", "The crystal comes out as a metal with its U, which suits insulators: a U favours moments, and an order of charges or orbitals that would open a gap can be missed."]}, "run_times": {"this_property": ["HSE06 single point with band energies, 2 runs (18 atoms, 60 k-points, bands at 6 k-points, spin-polarised): 77 s to 2.6 min each on 16 vCPUs (Intel Xeon).", "PBEsol+U single point, 2 runs (18 atoms, 2×2×2 k-mesh, spin-polarised): 8 to 17 s each on 4 vCPUs (Intel Xeon).", "PBEsol+U search for the lowest filling of the orbitals (18 atoms, 2×2×2 k-mesh, spin-polarised, light settings): 3.5 min on 4 vCPUs (Intel Xeon).", "Together these used 77 vCPU-minutes."]}}